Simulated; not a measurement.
{"formula": "Mo3Fe8Ir", "space_group": "P3m1", "property": "magnetic ground state among collinear orders", "method": {"name": "r²SCAN", "program": "dft", "known_error": "On metals of V to Ni other than oxides and halides in our tests, it told rightly whether a magnet has a net moment or is an antiferromagnet in 82 of 96, made strong magnets' net moments 14% too large on average, and gave moments to 13 of 22 that have no magnetic order. Its competing phases and elements may have used any of our builds. Put on one zero, their energies agreed within 0.13 meV per atom in nine of ten, but about one magnetic run in fifty ended in another state."}, "notes": ["The moments are spins alone, and a site's is that within a sphere whose radius is about 0.4 of its atom's shortest bond.", "A label such as Mo1 counts that element's sites, in the structure's order.", "The values with spin–orbit coupling rest on a further run, with no atom moved and the spins started along c. All the others leave it out.", "Moments that are too large can reverse the polarisation's sign, as they do in iron.", "r²SCAN puts the magnetic metals Cr, Fe and Co too low in energy beside many of their compounds, so one that has been made can seem unstable, most of all where that element is among its competing phases.", "In our tests r²SCAN made most magnetic metals' net moments too large, a few by over half. A weak moment can be several times too large, and even a large one may not be real."], "caution": "Some of these results are doubtful; see the notes after them.", "values": {"magnetic_order": "ferrimagnetic", "kind_of_order_is_decided_in_this_method": true, "net_moment_μB_per_formula_unit": 20.31, "magnetisation_T": 1.54, "site_moments_μB": {"Mo1": -0.62, "Mo2": 0.25, "Mo3": -0.14, "Fe1": 2.75, "Fe2": 2.55, "Fe3": 2.65, "Fe4": 2.7, "Ir": 0.39}, "spin_polarisation_at_fermi_level_percent": -39, "with_spin_orbit": {"sizes_of_spin_moments_μB": {"Mo": {"from": 0.12, "to": 0.59}, "Fe": {"from": 2.55, "to": 2.75}, "Ir": 0.39}, "net_spin_moment_μB_per_formula_unit": 20.4}, "without_it_on_the_same_k_points": {"sizes_of_spin_moments_μB": {"Mo": {"from": 0.12, "to": 0.62}, "Fe": {"from": 2.56, "to": 2.76}, "Ir": 0.4}, "net_spin_moment_μB_per_formula_unit": 20.44}, "list_of_orders": [{"order": "parallel spins on Fe1, Fe2, Fe3 and Fe4 with Mo1 opposed", "energy_meV_per_magnetic_atom": 0}, {"order": "spins opposed in none of the Fe2–Fe3 pairs at 2.38 Å, none of the Fe2–Fe4 pairs at 2.38 Å, all of the Fe1–Fe3 pairs at 2.40 Å and none of the Fe1–Fe4 pairs at 2.41 Å", "energy_meV_per_magnetic_atom": 17.7}, {"order": "spins opposed in none of the Fe2–Fe3 pairs at 2.38 Å, none of the Fe2–Fe4 pairs at 2.38 Å, none of the Fe1–Fe3 pairs at 2.40 Å and all of the Fe1–Fe4 pairs at 2.41 Å", "energy_meV_per_magnetic_atom": 35}]}, "structure": {"cell": {"a": 4.793, "c": 7.729}, "sites": [["Mo", "1a", 0, 0, 0], ["Mo", "1a", 0, 0, 0.3732], ["Mo", "1b", "1/3", "2/3", 0.4945], ["Fe", "1c", "2/3", "1/3", 0.4338], ["Fe", "1c", "2/3", "1/3", 0.9345], ["Fe", "3d", 0.4972, 0.5028, 0.1822], ["Fe", "3d", 0.8361, 0.1639, 0.6868], ["Ir", "1b", "1/3", "2/3", 0.8726]], "relaxed_in": "r²SCAN", "starting_structure": "a calculated one from the Alexandria database"}, "ground_state": {"method": "r²SCAN", "program": "dft", "energy_above_hull_meV_per_atom": 164}, "notes_on_the_results": {"notes": ["By their coarse meshes of k-points, the list's energies can be several meV off.", "The polarisation is averaged over about 0.1 eV, and is negative since it favours the minority spin.", "This is the lowest state found from 20 collinear starts. The list's distances and energies, per Fe, are from rougher runs with fewer k-points, on the structure relaxed from parallel spins. With the two compared states relaxed and with the full k-points, the best other state whose large spins aren't parallel lies 8.2 meV per Fe higher. The list leaves out further states, from +38 up."]}}